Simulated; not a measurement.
{"formula": "Na3VB6O13", "space_group": "P2_12_12_1", "property": "relaxed structure and ground state", "method": {"name": "r²SCANh", "program": "dft", "in_general": "The crystal is relaxed with density functional theory in a plane-wave PAW code, using r²SCANh, a hybrid of r²SCAN with a tenth of exact exchange, with spin. DFT starts from a learned potential's guess (PET-MAD or PET-OMat) where that lies near the starting structure, and from the starting structure too where the guess goes far. A few collinear magnetic orders are tried wherever a moment survives, and the relaxation keeps the starting symmetry unless such an order lowers it. All this is at 0 K, for perfectly ordered crystals, without zero-point energy, spin–orbit coupling, a Hubbard U or long-range dispersion forces. Here r²SCAN relaxes each crystal first and searches its magnetic orders. r²SCANh then relaxes it again on a coarser k-mesh, and its energy is corrected to the usual mesh by the change that r²SCAN shows between the two. That leaves an error of about 2 meV per atom in an insulator, and up to 20 in a metal. Where both functionals give a crystal no moments and a gap of over 0.15 eV, and r²SCAN shows that the coarser mesh displaces its structure, that is corrected in the same way."}, "structure": {"cell": {"a": 7.643, "b": 10.162, "c": 12.441}, "sites": [["Na", "4a", 0.1305, 0.005, 0.0202], ["Na", "4a", 0.232, 0.2911, 0.2638], ["Na", "4a", 0.2423, 0.7262, 0.262], ["V", "4a", 0.0498, 0.9886, 0.7466], ["B", "4a", 0.0325, 0.6298, 0.0777], ["B", "4a", 0.0329, 0.3708, 0.0765], ["B", "4a", 0.0942, 0.0013, 0.2743], ["B", "4a", 0.1973, 0.274, 0.5057], ["B", "4a", 0.1997, 0.7259, 0.5048], ["B", "4a", 0.2255, 0.5015, 0.9422], ["O", "4a", 0.0256, 0.8434, 0.8015], ["O", "4a", 0.0295, 0.1173, 0.3113], ["O", "4a", 0.0431, 0.0974, 0.8434], ["O", "4a", 0.0355, 0.8847, 0.3141], ["O", "4a", 0.1064, 0.8392, 0.4971], ["O", "4a", 0.1112, 0.5003, 0.0411], ["O", "4a", 0.1138, 0.1576, 0.4917], ["O", "4a", 0.1221, 0.5171, 0.844], ["O", "4a", 0.1564, 0.3856, 0.4485], ["O", "4a", 0.1662, 0.7283, 0.0761], ["O", "4a", 0.1697, 0.274, 0.0794], ["O", "4a", 0.175, 0.6206, 0.4371], ["O", "4a", 0.2247, 0.0012, 0.1982]], "relaxed_in": "r²SCANh", "starting_structure": "a measured one from the Crystallography Open Database", "before_relaxation": {"space_group": "P2_12_12_1", "cell": {"a": 7.736, "b": 10.188, "c": 12.57}, "sites": [["Na", "4a", 0.1306, 0.0018, 0.0246], ["Na", "4a", 0.2315, 0.2884, 0.2622], ["Na", "4a", 0.236, 0.721, 0.2615], ["V", "4a", 0.0479, 0.9927, 0.7483], ["B", "4a", 0.0315, 0.6298, 0.0751], ["B", "4a", 0.0324, 0.3701, 0.0746], ["B", "4a", 0.096, 0.0005, 0.2776], ["B", "4a", 0.1987, 0.2742, 0.5053], ["B", "4a", 0.1994, 0.726, 0.5051], ["B", "4a", 0.225, 0.5015, 0.9411], ["O", "4a", 0.0269, 0.8519, 0.8116], ["O", "4a", 0.0315, 0.117, 0.3147], ["O", "4a", 0.0365, 0.1083, 0.8386], ["O", "4a", 0.0358, 0.884, 0.3163], ["O", "4a", 0.108, 0.8393, 0.4981], ["O", "4a", 0.11, 0.4998, 0.0392], ["O", "4a", 0.1118, 0.1585, 0.4954], ["O", "4a", 0.124, 0.5103, 0.8428], ["O", "4a", 0.1614, 0.3841, 0.4459], ["O", "4a", 0.1652, 0.7283, 0.0754], ["O", "4a", 0.1669, 0.2728, 0.077], ["O", "4a", 0.1709, 0.6195, 0.4392], ["O", "4a", 0.2247, 0.0007, 0.2017]]}}, "values": {"volume_Å3_per_atom": 10.5, "density_g_per_cm3": 2.7, "formation_energy_eV_per_atom": -2.568, "band_gap_eV": 4.87, "least_direct_gap_eV": 4.87, "magnetic_order": "none"}, "measured": ["The calculation began from the structure of COD 4502270 (Fan et al., Crystal Growth & Design, 2009, doi:10.1021/cg900877h)."], "notes_on_the_results": {"notes": ["Relaxed Na₃VB₆O₁₃: space group P2_12_12_1, 92 atoms in the primitive cell, 10.50 Å³ per atom, 2.70 g/cm³", "Neighbours: Na1 has 8 O at 2.33 to 2.91 Å [1 more O at 3.28 Å]. Na2 has 7 O (6 at 2.35 to 2.56 and 1 at 2.95 Å) [1 more O at 3.06 Å]. Na3 has 8 O at 2.35 to 2.91 Å [1 more O at 3.31 Å]. V has 4 O (2 at 1.64, 1 at 1.76 and 1 at 1.83 Å) [VO₄ tetrahedron, uneven bonds, angles 104 to 119°]. B1, B2 and B6 have 4 O at 1.43 to 1.52 Å. B3, B4 and B5 have 3 O at 1.35 to 1.38 Å. O1 has 1 V at 1.64 Å and 2 Na at 2.35 and 2.41 Å. O2, O4, O9 and O12 have 2 B at 1.36 to 1.47 Å (121 to 124° apart) and 2 Na at 2.35 to 2.67 Å. O3 has 1 V at 1.64 Å and 3 Na (1 at 2.48, 1 at 2.63 and 1 at 2.95 Å). O5 and O7 have 2 B at 1.35 to 1.44 Å (128° apart) and 1 Na at 2.58 Å. O6 has 3 B (2 at 1.51 and 1 at 1.52 Å). O8 and O13 have 1 B at 1.38 to 1.46 Å, 1 V at 1.76 to 1.83 Å (B–O–V 117 to 157°) and 2 Na (1 at 2.33 to 2.46 and 1 at 2.87 to 2.91 Å). O10 and O11 have 2 B at 1.36 to 1.44 Å (121 to 123° apart) and 2 Na (1 at 2.35 to 2.38 and 1 at 2.85 to 2.91 Å). The shortest Na–B distance is 2.90 Å, Na–V 3.21 Å and Na–Na 3.70 Å.", "DFT ends in this structure both from the starting structure and from a learned potential's guess. Those two relaxations were in r²SCAN, from whose result r²SCANh went on.", "Formation energy: −2.568 eV per atom, from bcc Na (space group Im-3m), bcc V (space group Im-3m), α-rhombohedral B (space group R-3m) and O₂ molecules.", "Magnetism: no moments.", "r²SCAN had relaxed the crystal to 10.56 Å³ per atom.", "Band gap (r²SCANh): 4.87 eV, direct, at Γ. On this structure r²SCAN's gap is 3.93 eV, and direct."]}, "run_times": {"this_calculation": ["The learned potential PET-OMat, first guess at the structure, which DFT may not use (92 atoms): 46 s on 4 vCPUs (AMD EPYC).", "r²SCAN single point, 4 runs (92 atoms): from 39 s (12 k-points, spin-polarised) to 3.2 min (54 k-points) on 16 vCPUs, summing to 5.5 min.", "r²SCAN single point (92 atoms, 4 k-points): 27 s on 4 vCPUs (AMD EPYC).", "r²SCAN relaxation, 2 runs (92 atoms): 25 s (8 k-points, 6 steps) and 47 s (12 k-points, 8 steps) on 16 vCPUs (AMD EPYC).", "r²SCANh relaxation (92 atoms, 4 k-points, 6 steps): 2.5 min on 32 vCPUs (AMD EPYC).", "r²SCAN single point with band energies, 2 runs (92 atoms, 12 k-points): 23 s (bands at 4 k-points) and 4.2 min (bands at 45 k-points) on 16 vCPUs (Intel Xeon).", "r²SCANh single point (92 atoms, 8 k-points): 48 s on 32 vCPUs (AMD EPYC).", "Together these used 4.8 vCPU-hours."]}}